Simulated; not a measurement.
{"formula": "NiGaSb", "space_group": "F-43m", "property": "relaxed structure and formation energy", "method": {"name": "r²SCAN", "program": "dft", "known_error": "On compounds other than oxides and halides in our tests, it missed measured formation enthalpies by 0.06 eV per atom and volumes by 1.6% on average. Its competing phases and elements may have used any of our builds. Put on one zero, their energies agreed within 0.13 meV per atom in nine of ten, but about one magnetic run in fifty ended in another state."}, "notes": ["A learned potential took the relaxation's first steps, and DFT finished it. No distortion of lower symmetry was looked for, except any that an order of spins or orbitals brings, so the crystal may be unstable against one.", "The values with spin–orbit coupling rest on a further run, with no atom moved. All the others leave it out.", "The hull is built from a list of measured and predicted phases of these elements, in the same method. Most of those were relaxed by a learned potential and then loosely by DFT, which in a few left the potential's cell as it was.", "In our tests the cohesive energies of 22 transition metals missed by 0.4 eV per atom on average, and a compound carries its elements' errors in proportion.", "The states at the Fermi level are averaged over about 0.1 eV.", "Our list of phases has no other structure of this formula, so none was compared."], "values": {"formation_energy_eV_per_atom": -0.228, "energy_above_hull_meV_per_atom": 80, "cohesive_energy_eV_per_atom": 3.57, "band_gap_eV": 0.0, "states_at_fermi_level_per_eV_per_atom": 0.34, "unenhanced_sommerfeld_coefficient_mJ_per_K2_per_mol_of_atoms": 0.79, "density_g_per_cm3": 7.85, "volume_Å3_per_atom": 17.64, "magnetic_order": "none", "formation_energy_with_spin_orbit_eV_per_atom": -0.225, "band_gap_with_spin_orbit_eV": 0.0, "states_at_fermi_level_with_spin_orbit_per_eV_per_atom": 0.34, "dimensions_of_bonding": 3, "is_polar": false, "nearest_neighbours_Å": {"Ni–Ga": 2.58, "Ni–Sb": 2.58}, "neighbours": {"Ni": "4 Ga at 2.58 Å and 4 Sb at 2.58 Å", "Ga": "4 Ni at 2.58 Å and 6 Sb at 2.98 Å", "Sb": "4 Ni at 2.58 Å and 6 Ga at 2.98 Å"}, "lowest_mixture_of_other_formulas": [{"formula": "Ni2Ga3", "space_group": "P-3m1", "share_of_atoms": 0.476, "formation_energy_eV_per_atom": -0.426, "structure_is_from": "the Materials Project"}, {"formula": "NiSb2", "space_group": "Pnnm", "share_of_atoms": 0.429, "formation_energy_eV_per_atom": -0.193, "structure_is_from": "the Materials Project"}, {"formula": "GaSb", "space_group": "F-43m", "share_of_atoms": 0.095, "formation_energy_eV_per_atom": -0.235, "structure_is_from": "the Materials Project"}], "energy_above_that_mixture_meV_per_atom": 80}, "structure": {"cell": {"a": 5.96}, "sites": [["Ni", "4a", 0, 0, 0], ["Ga", "4c", 0.25, 0.25, 0.25], ["Sb", "4d", 0.75, 0.75, 0.75]], "relaxed_in": "r²SCAN", "before_relaxation": {"source": "a calculated one from the Open Quantum Materials Database", "space_group": "F-43m", "cell": {"a": 6.029}, "sites": [["Ni", "4a", 0, 0, 0], ["Ga", "4c", 0.25, 0.25, 0.25], ["Sb", "4d", 0.75, 0.75, 0.75]]}}, "notes_on_the_results": {"notes": ["The formation energy is relative to ferromagnetic fcc Ni, α-Ga and rhombohedral Sb.", "No lower state came from starting with parallel spins."]}, "run_times": {"relaxation_and_ground_state": ["The learned potential PET-OMat, first guess at the structure, which DFT may not use (3 atoms): 8 s on 4 vCPUs (AMD EPYC).", "r²SCAN single point, 4 runs (3 atoms): from 6 s (6×6×6 k-mesh, spin-polarised) to 9 s (9×9×9 k-mesh, spin-polarised, light settings) on 4 vCPUs (AMD EPYC), summing to 30 s.", "r²SCAN relaxation, 2 runs (3 atoms): 8 s (9×9×9 k-mesh, 5 steps) and 14 s (16×16×16 k-mesh, 4 steps) on 4 vCPUs (AMD EPYC).", "r²SCAN single point with band energies (3 atoms, 1,024 k-points, bands at 145 k-points): 6 s on 4 vCPUs (AMD EPYC).", "r²SCAN single point with density of states (3 atoms, 14×14×14 k-mesh): 16 s on 4 vCPUs (Intel Xeon).", "r²SCAN+SOC single point with density of states (3 atoms, 14×14×14 k-mesh): 11 s on 16 vCPUs (AMD EPYC).", "Together these used 8.4 vCPU-minutes."]}}